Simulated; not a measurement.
{"formula": "Ge4Te3Se", "space_group": "R3m", "property": "quasiparticle band gap", "method": {"name": "G₀W₀ from r²SCAN, without phonons or spin–orbit coupling", "program": "dft", "known_error": "In our tests on 16 semiconductors with heavy atoms, none an oxide, G₀W₀ from r²SCAN missed the measured band gap by 0.2 eV on average without spin–orbit coupling, and by 0.13 with it."}, "notes": ["Spin–orbit coupling on Te can narrow the gap by tenths of an eV or more where its p or d states form a band edge, above all a degenerate one.", "The DFT code gives the quasiparticle levels, and our own scripts extrapolate them in plane waves and k-points and interpolate them onto a denser mesh of k-points.", "Coordinates of k are in the reciprocal axes of the conventional cell.", "The remaining notes are on the crystal's structure and ground state.", "The ground state's two gaps alone don't show whether spin–orbit coupling has inverted the bands."], "caution": "Some of these results are doubtful; see the notes after them.", "values": {"band_gap_eV": 0.52, "gap_type": "direct, or nearly so", "valence_top_at": "zone-boundary point k = (0, 0, 1.5)", "conduction_bottom_at": "zone-boundary point k = (0, 0, 1.5)", "least_direct_gap_eV": 0.52, "numerical_error_eV": 0.07, "quasiparticle_weight_at_valence_top": 0.76, "quasiparticle_weight_at_conduction_bottom": 0.76, "gap_between_the_same_states_in_r²SCAN_eV": 0.34, "gap_between_the_same_states_with_bare_exchange_eV": 2.7, "band_gap_with_spin_orbit_eV": null}, "structure": {"cell": {"a": 8.236, "c": 10.785}, "sites": [["Ge", "3a", 0, 0, 0], ["Ge", "9b", 0.1575, 0.8425, 0.3335], ["Te", "9b", 0.1664, 0.8336, 0.802], ["Se", "3a", 0, 0, 0.4559]], "relaxed_in": "r²SCAN+rVV10", "starting_structure": "an ordered model of a disordered alloy, made by putting other elements into a structure from the Materials Project or the Crystallography Open Database and relaxing it with the learned potential PET-OMat"}, "ground_state": {"method": "r²SCAN+rVV10", "program": "dft", "energy_above_hull_meV_per_atom": 47, "band_gap_eV": 0.33, "band_gap_with_spin_orbit_eV": 0.27, "magnetic_order": "none"}, "notes_on_the_results": {"notes": ["G₀W₀ starts from r²SCAN without rVV10, whose gap on this structure is 0.34 eV.", "Other k-points, in another valley or along a flat band, lie so near an edge in energy that whether the gap is direct is too close to tell. Taken at face value, the valence band is 0.02 eV lower at a point near k = (0, 0.31, 0.81) than at the zone-boundary point k = (0, 0, 1.5).", "On 80 k-points, with the screening and the empty bands cut off at 100 eV, G₀W₀'s gap is an unconverged 0.42 eV. Extrapolating the mesh, from 32 and 80 points, changes that by +0.02 eV. Extrapolating the basis, by runs with harder PAW files and cutoffs of up to 260 eV on a coarser mesh, and by a remainder that is fitted to higher cutoffs in small cells, changes it by +0.07 eV. The numerical error is about ±0.07 eV, mostly from the basis.", "The gap with spin–orbit coupling isn't given as a value. The coupling leaves r²SCAN with a least direct gap of 0.32 eV, too narrow to rule out an inversion of the bands. Adding its shifts all the same would leave 0.47 eV, which may be far out. If the bands are inverted, the shifts go to the wrong states, and that figure is too wide by about twice r²SCAN's inverted gap."]}, "run_times": {"this_property": ["G₀W₀@r²SCAN quasiparticle energies with their ground state, 5 runs (8 atoms): from 11 s (2 k-points, 540 bands, 100 eV screening cutoff) to 1.7 min (2 k-points, 2,070 bands, 260 eV screening cutoff) on 4 vCPUs (Intel Xeon), summing to 4.2 min.", "G₀W₀@r²SCAN quasiparticle energies with their ground state (8 atoms, 80 k-points, 540 bands, 100 eV screening cutoff): 69 s on 16 vCPUs (AMD EPYC).", "r²SCAN+rVV10 single point with band energies, 2 runs (8 atoms, 108 k-points): 6 s (bands at 2 k-points) and 7 s (bands at 14 k-points) on 4 vCPUs.", "r²SCAN single point, 2 runs (8 atoms): 6 s (54 k-points) and 7 s (196 k-points) on 4 vCPUs (AMD EPYC).", "r²SCAN single point with band energies, 5 runs (8 atoms): from 7 s (108 k-points, bands at 2 k-points) to 20 s (108 k-points, bands at 101 k-points) on 4 vCPUs, summing to 58 s.", "r²SCAN+SOC single point with band energies (8 atoms, 80 k-points, with a search for the band edges over many further k-points): 10 s on 16 vCPUs (AMD EPYC).", "r²SCAN+SOC single point with band energies (8 atoms, 80 k-points, bands at 6 k-points): 17 s on 4 vCPUs (AMD EPYC 9R45).", "Together these used 45 vCPU-minutes."]}}